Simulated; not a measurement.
{"formula": "Sr3Ru4Ge4", "space_group": "I-43m", "property": "orbital make-up of the electronic states", "method": {"name": "r²SCAN, with Löwdin's projections of the states", "program": "our DFT code", "known_error": "In our tests on 61 crystals, our DFT code and VASP agreed within 0.05 eV on a centre and 1 point on a share nine times in ten, but another choice of orbitals often changes a share by 10 to 60% of itself, and typically moves a centre by 0.1 eV, or by 0.3 for an early metal's d and 0.7 for a metal's p."}, "notes": ["Our DFT code projects the states on free atoms' orbitals, made orthogonal by Löwdin's method, and our own script averages over energy, so counts and shares are approximate.", "A shell's centre is the mean energy of the middle 80% of its filled states, over all its element's atoms, and its marks are the means around their 10% and 90% points. Its count includes its share of the bonds, so a formally empty shell has one too.", "Energies are from the Fermi level, and states are counted down to −12 eV, or −17 for Ge 4s and Ge 4p. A shell may have gaps between its marks, so its centre is a mean and needn't be a level. Weight in a distant band can pull a mark far out, and the centre too.", "Densities of states are of both spins, and are converged to about 5%, except beside narrow peaks and in dips. Those at the Fermi level are averaged over about 0.1 eV, so beside a steep edge they take in its tail.", "The rest of the states lies in shells that aren't named, such as most elements' outer s, or in no orbital, as between the atoms. Most metals' empty p shells aren't projected on, so their neighbours' counts and shares take in part of that weight.", "The empty d shell of Sr is projected on for the shares, and not for the counts.", "The d shell of Sr is wide enough to take in part of the neighbours' states, so its weight at the Fermi level can be too high."], "structure": {"cell": {"a": 7.705}, "sites": [["Sr", "6b", 0, 0.5, 0.5], ["Ru", "8c", 0.1294, 0.1294, 0.1294], ["Ge", "8c", 0.3142, 0.3142, 0.3142]], "relaxed_in": "r²SCAN", "starting_structure": "a calculated one, made by putting other elements into a structure from the Materials Project or the Crystallography Open Database and relaxing it with the learned potential PET-OMat"}, "values": {"filled_shells": {"Ru 4d": {"electrons_per_atom": 7.6, "centre_eV": -2.21, "lower_mark_eV": -4.5, "upper_mark_eV": -0.7}, "Ge 4s": {"electrons_per_atom": 1.5, "centre_eV": -8.93, "lower_mark_eV": -9.6, "upper_mark_eV": -6.1}, "Ge 4p": {"electrons_per_atom": 3.1, "centre_eV": -2.91, "lower_mark_eV": -4.4, "upper_mark_eV": -0.9}}, "states_at_the_fermi_level_per_eV_per_atom": 0.37, "mean_states_per_eV_per_atom_in_ranges_from_the_fermi_level": {"−1.5 to 0 eV": 0.9, "−0.3 to 0 eV": 0.51, "0 to 0.3 eV": 0.58, "0 to 1.5 eV": 0.36}, "shares_at_the_fermi_level_percent": {"Ru 4d": 56, "Ge 4p": 18, "Sr 4d": 15, "Ge 4s": 3, "the rest": 8}, "states_at_the_fermi_level_per_eV_per_atom_of_its_element": {"Sr 4d": 0.21, "Ru 4d": 0.58, "Ge 4s": 0.033, "Ge 4p": 0.18}}, "ground_state": {"method": "r²SCAN", "program": "our DFT code", "energy_above_hull_meV_per_atom": 29, "magnetic_order": "none"}, "notes_on_the_results": {"notes": ["Within 1.5 eV of the Fermi level the density of states, per eV and atom and averaged over about 0.1 eV, is highest (1.54) at −1.00 eV. It stays above half of that from −1.78 to −0.63 eV, which reaches beyond those 1.5 eV. Within 1.5 eV of the Fermi level it is lowest (0.024) at +1.45 eV."]}, "run_times": {"this_property": ["Our DFT code, r²SCAN single point with density of states, 2 runs (11 atoms, 7×7×7 k-mesh, 12×12×12 k-mesh for the density of states): 22 to 23 s each on 16 vCPUs (AMD EPYC).", "Of these, the runs added for the analysis of the shells (methods run: r²SCAN) used 6.1 vCPU-minutes.", "Of these, the runs added for the analysis of the Fermi level (methods run: r²SCAN) used 5.9 vCPU-minutes.", "A calculation may also rest on runs that weren't added for it."]}}